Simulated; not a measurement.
{"formula": "FeV2O5", "space_group": "Cmcm", "property": "band gap", "method": {"name": "HSE06, without phonons or spin–orbit coupling", "program": "dft", "known_error": "In our tests on 44 magnetic insulators of 3d metals, HSE06 missed the measured gap, mostly an edge of absorption, by 0.7 eV on average, and was usually too wide."}, "notes": ["Whether the gap is direct is judged in the zone of the magnetic cell, which is twice as large as the crystal's primitive cell and folds its bands.", "HSE06 can hold up moments and open a false gap in a compound that is really a metal, as many with one d electron or a mixed valence are.", "The remaining notes are on the crystal's structure and ground state.", "r²SCAN+U can choose the wrong magnetic order, or give one to a crystal that really has none."], "caution": "Some of these results are doubtful; see the notes after them.", "values": {"band_gap_eV": 1.39, "gap_type": "indirect", "least_direct_gap_eV": 1.56, "sizes_of_the_largest_moments_within_atomic_spheres_μB": {"Fe": 3.96, "V": 1.37, "O": 0.13}}, "structure": {"cell": {"a": 3.667, "b": 9.763, "c": 10.008}, "sites": [["Fe", "4c", 0, 0.193, 0.25], ["V", "8f", 0, 0.1337, 0.5577], ["O", "4c", 0, 0.7681, 0.25], ["O", "8f", 0, 0.0488, 0.1133], ["O", "8f", 0, 0.3134, 0.067]], "relaxed_in": "r²SCAN+U (U = 2.5 eV on Fe and 1 eV on V)", "starting_structure": "a calculated one from the Open Quantum Materials Database"}, "ground_state": {"method": "r²SCAN+U", "program": "dft", "energy_above_hull_meV_per_atom": 25, "band_gap_eV": 0.33, "magnetic_order": "antiferromagnetic"}, "notes_on_the_results": {"notes": ["HSE06's state is the lower of two that were found with the d or f orbitals filled differently, by 7 meV per atom."]}, "run_times": {"this_property": ["HSE06 single point with band energies, 2 runs (32 atoms, 24 k-points, bands at 4 k-points, spin-polarised): 85 s to 1.8 min each on 16 vCPUs (AMD EPYC).", "PBEsol+U single point, 2 runs (32 atoms, 8 k-points, spin-polarised): 15 to 17 s each on 4 vCPUs (AMD EPYC).", "PBEsol+U search for the lowest filling of the orbitals (32 atoms, 8 k-points, spin-polarised, light settings): 7.1 min on 4 vCPUs (AMD EPYC).", "Together these used 81 vCPU-minutes."]}}